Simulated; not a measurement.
{"formula": "MnF2·2H2O", "space_group": "C2/m", "property": "relaxed structure and formation energy", "method": {"name": "r²SCAN+U+rVV10 (U = 1.7 eV on Mn)", "program": "dft", "known_error": "On molecular and organic crystals with hydrogen in our tests, none with a Hubbard U, it put 14 formation energies 0.1 eV per atom below their measured enthalpies, and made volumes 5% too small, on average. Its competing phases and elements may have used any of our builds. Put on one zero, their energies agreed within 0.13 meV per atom in nine of ten, but about one magnetic run in fifty ended in another state."}, "notes": ["A learned potential took the relaxation's first steps, and DFT finished it. No distortion of lower symmetry was looked for, except any that an order of spins or orbitals brings, so the crystal may be unstable against one.", "The hull is built from a list of measured and predicted phases of these elements, in the same method. Most of those were relaxed by a learned potential and then loosely by DFT, which in a few left the potential's cell as it was.", "The energies of the metals with a U, and of O₂, F₂ and Cl₂, each have a shift that is fitted to measured formation enthalpies.", "In our tests on fluorides of Cr and Co, the method favoured the metal's higher valence by about 0.2 eV per metal atom, which bears on the energy above the hull.", "The formation energy leaves out zero-point energy, which matters with so much hydrogen.", "The formation energy is relative to Mn's fitted energy, O₂'s fitted energy, H₂ molecules and F₂'s fitted energy.", "Our list of phases has no other structure of this formula, so none was compared.", "Its gap is called direct or indirect in the zone of the magnetic cell, which is twice as large as the crystal's primitive cell and folds its bands.", "In our tests on oxides of divalent Mn or Ni, the gap in r²SCAN with a U was mostly too narrow, by up to 1.8 eV.", "r²SCAN+U+rVV10 can choose the wrong magnetic order, or give one to a crystal that really has none."], "values": {"formation_energy_eV_per_atom": -1.703, "energy_above_hull_meV_per_atom": 6, "band_gap_eV": 3.9, "gap_is_direct": false, "least_direct_gap_eV": 3.99, "density_g_per_cm3": 2.7, "volume_Å3_per_atom": 8.82, "magnetic_order": "antiferromagnetic", "kind_of_order_is_decided_in_this_method": true, "net_moment_μB_per_formula_unit": 0.0, "dimensions_of_bonding": 1, "is_polar": false, "nearest_neighbours_Å": {"O–H": 0.98, "H–F": 1.7, "Mn–F": 2.12}, "neighbours": {"Mn": "4 F (2 at 2.12 and 2 at 2.17 Å) and 2 O at 2.13 Å [MnF₄O₂ octahedron, angles 82 to 98°]", "O": "2 H at 0.98 Å (107° apart) and 1 Mn at 2.13 Å", "H": "1 O at 0.98 Å, facing 1 F at 1.70 Å (O–H···F 168°)", "F": "2 H at 1.70 Å (bonded to other atoms) and 2 Mn at 2.12 and 2.17 Å (Mn–F–Mn 98°)"}, "shortest_distances_of_other_pairs_Å": {"Mn–Mn": 3.24}, "lowest_mixture_of_other_formulas": [{"formula": "MnF2·4H2O", "space_group": "Pca2_1", "share_of_atoms": 0.833, "formation_energy_eV_per_atom": -1.461, "structure_is_by_analogy": true}, {"formula": "MnF2", "space_group": "Pbcn", "share_of_atoms": 0.167, "formation_energy_eV_per_atom": -2.944, "structure_is_from": "the Materials Project"}], "energy_above_that_mixture_meV_per_atom": 6}, "structure": {"cell": {"a": 6.377, "b": 7.859, "c": 3.241, "beta": 102.2}, "sites": [["Mn", "2a", 0, 0, 0], ["O", "4g", 0, 0.271, 0], ["H", "8j", 0.1021, 0.3449, 0.1853], ["F", "4i", 0.2255, 0, 0.5841]], "relaxed_in": "r²SCAN+U+rVV10 (U = 1.7 eV on Mn)", "before_relaxation": {"source": "a calculated one, made by putting other elements into a structure from the Materials Project or the Crystallography Open Database and relaxing it with the learned potential PET-OMat", "space_group": "C2/m", "cell": {"a": 6.729, "b": 8.006, "c": 3.308, "beta": 105.83}, "sites": [["Mn", "2a", 0, 0, 0], ["O", "4g", 0, 0.27, 0], ["H", "8j", 0.108, 0.344, 0.1732], ["F", "4i", 0.2208, 0, 0.614]]}}, "notes_on_the_results": {"notes": ["Through its 2 O and 4 F, Mn shares edges with 2 Mn.", "The strongest bonds, judged by their lengths, form chains, and the shortest contact between those is H–F at 1.70 Å. Between atoms other than H it is O–F at 2.67 Å.", "The MnF₂ in the mixture lies 3 meV per atom below its usual form, which is in space group P4_2/mnm (COD 9007535).", "The relaxed crystal is itself among the listed phases, one from OQMD.", "Occupations of the d shells' natural orbitals, out of 1 for each spin, with U = 1.7 eV on Mn: Mn, majority 1.00 × 4, 0.99 and minority 0.08, 0.07, 0.03, 0.02 × 2."]}, "run_times": {"relaxation_and_ground_state": ["r²SCAN+U+rVV10 single point, 10 runs (spin-polarised): from 6 s (18 atoms, 45 k-points, light settings) to 13 s (9 atoms, 81 k-points, light settings) on 4 vCPUs, summing to 85 s.", "r²SCAN+U+rVV10 single point, 3 runs (spin-polarised, light settings): from 5 s (18 atoms, 48 k-points) to 7 s (36 atoms, 32 k-points) on 16 vCPUs (AMD EPYC), summing to 18 s.", "r²SCAN+U+rVV10 relaxation, 4 runs (spin-polarised): from 5 s (9 atoms, 120 k-points, 2 steps) to 12 s (18 atoms, 240 k-points, 2 steps) on 16 vCPUs (AMD EPYC), summing to 35 s.", "r²SCAN+U+rVV10 single point with band energies, 2 runs (18 atoms, 240 k-points, spin-polarised): 9 s (bands at 21 k-points) and 16 s (bands at 148 k-points) on 16 vCPUs (AMD EPYC).", "Together these used 26 vCPU-minutes."]}}